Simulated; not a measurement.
{"formula": "CaNbNi10", "space_group": "Pmmm", "property": "electric field gradients and quadrupole couplings", "method": {"name": "r²SCAN", "program": "our DFT code", "known_error": "In our tests on 74 crystals, none a known magnet or with a U, 83 quadrupole couplings lay typically 10% from the measured ones, but small ones can be far off, and in four salts with nearly degenerate d orbitals Fe's Mössbauer splittings were mostly 1.6 to 3 times too large."}, "notes": ["The gradients are for atoms at rest. Vzz is the tensor's principal value of largest size. A coupling is the size of eQVzz/h, for the isotope's tabulated quadrupole moment Q (Stone, IAEA, INDC(NDS)-0833, 2021). A site's number counts its element's sites in the structure's order.", "The gradients are those of the magnetic state, whose order, uneven filling of the orbitals or slight distortion can give a site a gradient or an asymmetry that the structure's symmetry forbids. Where it makes a site's atoms differ, the largest is given. An NQR line leaves out the hyperfine field of that order, which would split it.", "The remaining notes are on the crystal's structure and ground state.", "r²SCAN can give a metal moments that are too large, or that the real one lacks, and can choose the wrong order."], "caution": "Some of these results are doubtful; see the notes after them.", "structure": {"cell": {"a": 3.913, "b": 4.732, "c": 8.212}, "sites": [["Ca", "1a", 0, 0, 0], ["Nb", "1g", 0, 0.5, 0.5], ["Ni", "1d", 0.5, 0, 0.5], ["Ni", "1f", 0.5, 0.5, 0], ["Ni", "2q", 0, 0, 0.344], ["Ni", "2r", 0, 0.5, 0.1831], ["Ni", "4v", 0.5, 0.2572, 0.2621]], "relaxed_in": "r²SCAN", "starting_structure": "a calculated one from the Alexandria database"}, "values": {"sites": {"Ca": {"Vzz_1e21_V_per_m2": 2.53, "asymmetry": 0.02, "isotope": "43Ca", "quadrupole_coupling_size_MHz": 2.5, "highest_NQR_line_MHz": 0.535}, "Nb": {"Vzz_1e21_V_per_m2": 11.8, "asymmetry": 0.19, "Vzz_axis": "along a", "isotope": "93Nb", "quadrupole_coupling_size_MHz": 90.9, "highest_NQR_line_MHz": 15.1}, "Ni1": {"Vzz_1e21_V_per_m2": -1.17, "asymmetry": 0.41, "isotope": "61Ni", "quadrupole_coupling_size_MHz": 4.58, "highest_NQR_line_MHz": 2.35}, "Ni2": {"Vzz_1e21_V_per_m2": -1.16, "asymmetry": 0.65, "isotope": "61Ni", "quadrupole_coupling_size_MHz": 4.54, "highest_NQR_line_MHz": 2.42}, "Ni3": {"Vzz_1e21_V_per_m2": -1.26, "asymmetry": 0.21, "isotope": "61Ni", "quadrupole_coupling_size_MHz": 4.92, "highest_NQR_line_MHz": 2.48}, "Ni4": {"Vzz_1e21_V_per_m2": -1.5, "asymmetry": 0.64, "isotope": "61Ni", "quadrupole_coupling_size_MHz": 5.87, "highest_NQR_line_MHz": 3.13}, "Ni5": {"Vzz_1e21_V_per_m2": -1.22, "asymmetry": 0.25, "isotope": "61Ni", "quadrupole_coupling_size_MHz": 4.76, "highest_NQR_line_MHz": 2.41}}}, "ground_state": {"method": "r²SCAN", "program": "our DFT code", "energy_above_hull_meV_per_atom": 89, "magnetic_order": "ferromagnetic"}, "notes_on_the_results": {"notes": ["By Löwdin's projections, Nb's d orbitals hold 4.27 electrons, and dxy + dx²−y² − (dxz + dyz)/2 − dz² is +0.31, with z along the axis of Vzz. These counts move charge from anions to cations, so they compare only between sites with like neighbours, and to about 0.03 electron. A positive imbalance makes Vzz more positive, but uneven p orbitals, which aren't counted, often outweigh it.", "The gradient at Ni1, Ni2, Ni3, Ni4 and Ni5 is less sure than the known error says. In our repeats of gradients over 0.3 × 10²¹ V/m² that passed our other checks, our DFT code's and VASP's sizes differed by over a quarter at 17 of 48 sites of Ni and 12 of 44 of Ir, against 4% of all others.", "At Ca, Ni1, Ni2, Ni3, Ni4 and Ni5, a coarser mesh of k-points may change the gradient by up to a quarter, or by 0.04 × 10²¹ V/m² where it is small."]}, "run_times": {"this_property": ["Our DFT code, r²SCAN single point with electric field gradients, 2 runs (12 atoms, spin-polarised): 38 s (576 k-points) and 60 s (1,200 k-points) on 16 vCPUs (AMD EPYC).", "Our DFT code, r²SCAN single point (12 atoms, 576 k-points, spin-polarised): 37 s on 16 vCPUs (AMD EPYC).", "Together these used 36 vCPU-minutes."]}}